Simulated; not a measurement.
{"formula": "Ba2Ca2Sb2S", "space_group": "I4/mmm", "property": "refractive index and optical absorption", "method": {"name": "r²SCAN+rVV10 by independent particles, moved to HSE06's gap, without excitons, local fields, phonons or spin–orbit coupling", "program": "dft", "known_error": "In our tests on 54 crystals with direct gaps over 1.2 eV, it missed the refractive index measured below the gap by 3% on average, while Abbe numbers were about a quarter too high, and absorption near the edge was often only half the measured."}, "notes": ["If p, d or f levels of Sb form a band edge, spin–orbit coupling mixes them, which can shrink the spread between polarisations.", "The onsets share the error of HSE06's gap. In our tests on 150 semiconductors to which it gave 1 to 4 eV, HSE06 missed the measured gap by 0.3 eV on average, and was up to about 1 eV too narrow in ionic ones.", "Coordinates of k are in the reciprocal axes of the conventional cell.", "The remaining notes are on the crystal's structure and ground state.", "Without spin–orbit coupling, a narrow gap in r²SCAN+rVV10 of a compound of Sb, Te, Hg or Tl can be too wide as well as too narrow.", "With spin–orbit coupling a gap in r²SCAN+rVV10 is usually too narrow, so it needn't be nearer the real one than the gap without."], "caution": "Some of these results are doubtful; see the notes after them.", "values": {"refractive_index_at_long_wavelengths": 2.89, "electronic_permittivity": 8.34, "refractive_index_at_589_nm": 3.52, "refractive_index_at_589_nm_by_polarisation": {"across c": 3.56, "along c": 3.46}, "birefringence_at_long_wavelengths": 0.161, "birefringence_at_589_nm": 0.107, "abbe_number": null, "onset_of_direct_absorption_at_1_per_μm_eV": 1.12, "onset_above_band_gap_eV": 0.02, "onset_of_direct_absorption_at_10_per_μm_eV": 2.07, "direct_absorption_at_589_nm_per_μm": 10, "efficiency_of_an_ideal_solar_cell_0.5_μm_thick_by_direct_absorption_percent": 31.4}, "structure": {"cell": {"a": 5.221, "c": 17.949}, "sites": [["Ba", "4e", 0, 0, 0.1742], ["Ca", "4c", 0, 0.5, 0], ["Sb", "4e", 0, 0, 0.3738], ["S", "2a", 0, 0, 0]], "relaxed_in": "r²SCAN+rVV10", "starting_structure": "a calculated one from the Alexandria database"}, "ground_state": {"method": "r²SCAN+rVV10", "program": "dft", "energy_above_hull_meV_per_atom": 0, "magnetic_order": "none"}, "notes_on_the_results": {"notes": ["Every transition is moved up by 0.25 eV, which makes the least direct gap 1.09 eV, as in HSE06. That is also its band gap.", "The transition across r²SCAN+rVV10's least direct gap, at the zone-boundary point k = (0, 0, 1), is allowed: its Kane energy 2|p|²/m is 2.50 eV, as a mean over polarisations (3.8 across c and 0.00 along c). That is summed over the 2 transitions within about 0.03 eV of the lowest.", "Some polarisation reaches 1 per μm at 1.10 eV, and at 1.64 eV all of them do, a spread of 0.54 eV. By axis, it is first reached at 1.10 eV across c and 1.64 eV along c.", "Up to 8 eV, the mean ε₂, smoothed, has peaks of 9.7 at 3.0 eV and 9.3 at 4.7 eV.", "Light of 589 nm lies above the direct gap, so the index there is the real part of a complex one, which we haven't tested and which can change fast with the wavelength. The mean index rises by 0.0854 from 656 to 486 nm, for an Abbe number of 29.6, which doesn't count, since the crystal absorbs at or near those wavelengths.", "Sunlight (AM1.5G) offers 44.3 mA/cm² above the band gap of 1.09 eV, of which a film 500 nm thick on a mirror, with no reflection at its front, absorbs 42.6. With only the radiative loss of a perfect absorber with that gap, a film's efficiency would be 31.4%.", "Spin–orbit coupling, which is left out, narrows the least direct gap by 0.21 eV, and may move the onsets by as much."]}, "run_times": {"this_property": ["HSE06 single point with band energies (7 atoms, 75 k-points, bands at 2 k-points): 21 s on 16 vCPUs (AMD EPYC).", "r²SCAN+rVV10 single point with independent-particle optics, 2 runs (7 atoms, 147 k-points): 23 s (1 k-point for the optics, 33 empty bands) and 1.8 min (63 empty bands) on 4 vCPUs (AMD EPYC).", "Together these used 14 vCPU-minutes."]}}